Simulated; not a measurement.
{"formula": "LaIn", "space_group": "Pm-3m", "property": "electron–phonon coupling and superconductivity", "method": {"name": "Harmonic phonons and their coupling to the electrons by linear response in r²SCAN, without spin–orbit coupling, and then the isotropic Eliashberg equations, with an assumed μ* of 0.13, the conventional value (arXiv:cond-mat/9604124), which we take at the phonons' root mean square energy", "program": "dft", "known_error": "In our tests on 39 superconductors it gave 0.3 to 5.5 times the measured transition temperature, and typically 1.3 times, on 20 its λ was typically 1.5 times the value inferred from experiment, and a few metals that hardly superconduct, or don't, got transitions of up to 12 K."}, "notes": ["The mesh of phonons stands for a supercell 14 Å wide. The electrons' smearing of 0.4 eV, with which the phonons were calculated, can hide a weak charge-density wave. For the sums over the Fermi surface, the phonons and their coupling were interpolated onto a much denser mesh.", "A transition temperature of zero means that none was found down to 0.1 K.", "The remaining notes are on the crystal's structure and ground state.", "A real form can lie above another if it is made at high pressure or temperature. DFT can also misrank two forms, as r²SCAN puts rutile above anatase, and hcp Co above bcc."], "caution": "The crystal's structure or ground state is in some doubt; see the notes after the results.", "values": {"electron_phonon_coupling_lambda": 0.25, "lambda_by_the_element_that_moves": {"La": 0.12, "In": 0.13}, "three_lowest_branches_share_of_lambda_percent": 72, "most_strongly_coupled_share_of_the_zone_that_gives_half_of_lambda_percent": 19, "superconducting_temperature_K": 0.0, "superconducting_temperature_at_other_mu_star_K": {"0.10": 0, "0.16": 0}, "superconducting_temperature_anisotropic_K": 0.0, "sommerfeld_coefficient_with_phonon_enhancement_mJ_per_K2_per_mol_of_formula_units": 2.5, "states_of_both_spins_at_fermi_level_per_eV_per_atom": 0.42, "plasma_energy_eV": 3.2, "root_mean_square_fermi_speed_1e6_m_per_s": 0.54, "coupling_weighted_logarithmic_mean_phonon_energy_meV": 6.1, "coupling_weighted_root_mean_square_phonon_energy_meV": 9.1, "lambda_times_mean_square_phonon_energy_meV2": 21, "phonon_energy_below_which_half_of_lambda_lies_meV": 5.8, "highest_phonon_energy_meV": 19}, "structure": {"cell": {"a": 3.956}, "sites": [["La", "1a", 0, 0, 0], ["In", "1b", 0.5, 0.5, 0.5]], "relaxed_in": "r²SCAN", "starting_structure": "a calculated one from the Materials Project"}, "ground_state": {"method": "r²SCAN", "program": "dft", "energy_above_hull_meV_per_atom": 19, "magnetic_order": "none"}, "notes_on_the_results": {"notes": ["With an eighth of the points on the mesh for the Fermi surface, λ comes out 2% higher. The full mesh's density of states is within 3% of the converged one. The phonons' own mesh wasn't refined.", "The remaining notes are on the crystal's structure and ground state.", "The crystal lies 19 meV per atom above another structure of this formula, one from our own calculations in space group I4/mmm."]}, "run_times": {"this_property": ["r²SCAN single point (2 atoms, 128 k-points): 4 s on 4 vCPUs (AMD EPYC).", "r²SCAN relaxation, 2 runs (2 atoms, 2 steps): 5 s (1,458 k-points) and 10 s (3,456 k-points) on 4 vCPUs (AMD EPYC).", "r²SCAN DFPT electron–phonon coupling with its ground state, Boltzmann resistivity and Eliashberg equations (2 atoms, 864 k-points, 32-point q-mesh, 23,328-point fine k- and q-mesh): 2.2 min on 16 vCPUs (AMD EPYC).", "Together these used 37 vCPU-minutes."]}}